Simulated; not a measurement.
{"formula": "Cr2F5", "space_group": "C2/c", "property": "altermagnetism and spin splitting", "method": {"name": "r²SCAN+U (U = 1 eV on Cr)", "program": "dft", "known_error": "Its classing of a given order agreed with a second analysis for all 137 antiferromagnets in our tests, so it is as sure as the calculated order and structure."}, "notes": ["These values belong to the calculated collinear order, which may well not be the real one, and another order would have others.", "The remaining notes are on the crystal's structure and ground state.", "In our tests on five chlorides and bromides, the gap in r²SCAN with a U was up to 1.5 eV too narrow. We have tested no fluoride, whose gap may be several eV too narrow.", "r²SCAN+U can choose the wrong magnetic order, or give one to a crystal that really has none."], "caution": "Some of these results are doubtful; see the notes after them.", "structure": {"cell": {"a": 7.81, "b": 7.453, "c": 7.131, "beta": 120.56}, "sites": [["Cr", "4c", 0.25, 0.25, 0], ["Cr", "4d", 0.25, 0.25, 0.5], ["F", "4e", 0, 0.1838, 0.25], ["F", "8f", 0.1327, 0.223, 0.6787], ["F", "8f", 0.1808, 0.4957, 0.4602]], "relaxed_in": "r²SCAN+U (U = 1 eV on Cr)", "starting_structure": "a measured one from the Crystallography Open Database"}, "values": {"is_altermagnet": false, "largest_spin_moment_within_a_sphere_μB": 3.06, "best_other_order_less_best_altermagnet_meV_per_magnetic_atom": -0.5}, "measured": ["Measured: ordered moment 3.59 μB (for Cr, the larger of two sites', assigned to Cr²⁺, at 2 K, by neutron diffraction, on a powder).", "Measured: ordered moment 3.59 μB (for Cr, 2 K, neutron powder diffraction)."], "ground_state": {"method": "r²SCAN+U", "program": "dft", "energy_above_hull_meV_per_atom": 10, "magnetic_order": "antiferromagnetic"}, "notes_on_the_results": {"notes": ["In the calculated order, spins are parallel out to 3.57 Å, and opposed in all of the Cr1–Cr2 pairs at 3.73 Å and in none at 3.91 Å. An element's sites are numbered as they come in the structure. The real crystal's pattern can be another.", "It isn't an altermagnet, since a translation takes one spin's atoms to the other's, which makes the two spins' bands the same at every k-point. Of the orders that were searched, the best altermagnet lies within 0.5 meV per Cr of it, which is too close to rank. That compares the best order of each sort on the structure and k-points of the search's rougher runs, and so leaves out what each gains by relaxing.", "The remaining notes are on the crystal's structure and ground state.", "The lowest calculated mixture of competing phases rests on the fitted energy of Cr, with which that metal's compounds are usually off by 0.1 eV for each of its atoms, and seldom by over 0.3. Alloys and other metal-rich compounds of Cr are left out in r²SCAN+U, and one of them might lower the mixture.", "In rougher runs, whose k-points may differ, another magnetic order has nearly the lowest one's energy, and a gap in r²SCAN+U that is about 0.4 eV wider."]}}